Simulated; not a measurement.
{"formula": "Sc2MoPt9", "space_group": "P4/mmm", "property": "magnetic ground state among collinear orders", "method": {"name": "r²SCAN", "program": "dft", "known_error": "On metals with no moment on V to Ni or in an f shell in our tests, it told rightly whether a magnet has a net moment or is an antiferromagnet in 4 of 7, gave moments to 7 of 18 that have no magnetic order, and made weak magnets' moments several times too large. Its competing phases and elements may have used any of our builds. Put on one zero, their energies agreed within 0.13 meV per atom in nine of ten, but about one magnetic run in fifty ended in another state."}, "notes": ["The moments are spins alone, and a site's is that within a sphere whose radius is about 0.4 of its atom's shortest bond.", "The values with spin–orbit coupling rest on a further run, with no atom moved and the spins started along c. All the others leave it out.", "r²SCAN can give a metal moments that are too large, or that the real one lacks, and can choose the wrong order."], "caution": "Some of these results are doubtful; see the notes after them.", "values": {"magnetic_order": "antiferromagnetic", "kind_of_order_is_decided_in_this_method": false, "net_moment_μB_per_formula_unit": 0.0, "site_moments_μB": {"Mo": [0.74, -0.74]}, "with_spin_orbit": {"sizes_of_spin_moments_μB": {"Mo": 0.65}}, "without_it_on_the_same_k_points": {"sizes_of_spin_moments_μB": {"Mo": 0.66}}, "list_of_orders": [{"order": "parallel spins", "energy_meV_per_magnetic_atom": 0}, {"order": "the ground state's order (spins opposed in none of the Mo–Mo pairs at 3.96 Å and all at 11.95 Å)", "energy_meV_per_magnetic_atom": 0.5}, {"order": "spins opposed in all of the Mo–Mo pairs at 3.96 Å and all at 11.95 Å (0.3 μB on Mo)", "energy_meV_per_magnetic_atom": 31}, {"order": "spins opposed in all of the Mo–Mo pairs at 3.96 Å and none at 11.95 Å (0.3 μB on Mo)", "energy_meV_per_magnetic_atom": 31}]}, "structure": {"cell": {"a": 3.96, "c": 11.954}, "sites": [["Sc", "2g", 0, 0, 0.3368], ["Mo", "1a", 0, 0, 0], ["Pt", "1c", 0.5, 0.5, 0], ["Pt", "2e", 0, 0.5, 0.5], ["Pt", "2h", 0.5, 0.5, 0.3306], ["Pt", "4i", 0, 0.5, 0.1603]], "relaxed_in": "r²SCAN", "starting_structure": "a calculated one from the Alexandria database"}, "ground_state": {"method": "r²SCAN", "program": "dft", "energy_above_hull_meV_per_atom": 27}, "notes_on_the_results": {"notes": ["By their coarse meshes of k-points, the list's energies can be several meV off.", "The magnetic order is undecided, since the lowest states are too close to rank with confidence. One of them has a net moment of 0.8 μB per formula unit, and the values are for another. Spins are parallel out to 11.88 Å, and opposed in all of the Mo–Mo pairs at 11.95 Å and in none at 12.52 Å. The spins form alternating (001) layers, 12.0 Å apart.", "This is the lowest state found from eight collinear starts. The list's distances and energies, per Mo, are from rougher runs with fewer k-points, on the structure relaxed from parallel spins. With the full k-points, and relaxed only where that promised a gain, this state lies 1.4 meV per Mo below parallel spins. Relaxing this order promised next to no gain, so its structure is the one to which the parallel start relaxed. The list leaves out the state without moments, which lies at +43."]}}